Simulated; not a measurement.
{"formula": "ZnWO3F2", "space_group": "Cmcm", "property": "point defect", "of": {"defect": "interstitial H"}, "method": {"name": "HSE06 supercell at one k-point, with the atoms held where r²SCAN left them after a search in PBEsol, and corrected for its size", "program": "VASP 6.6.1, with our DFT code for the band gap and the permittivities, and pydefect 0.10.1 for the correction"}, "notes": ["Charges from +1 to −1 were calculated, in a supercell of 70 atoms whose images lie 9.6 Å apart. There, at one mean-value k-point, away from Γ, VASP relaxed eleven defect structures with PBEsol, and then, with r²SCAN, the best at each charge that the defect held. A relaxation stops, often at its first step in the second functional, once it is predicted to gain under 4 meV more in the first or 8 meV in the second, and that gain is counted. One that runs out of steps may have up to 50 meV left. The size correction (after Kumagai and Oba) uses a static permittivity of 9 to 62 by axis.", "Only its likeliest places were calculated, so a lower one may have been missed. Only the nearest neighbours are listed, so longer bonds may be left out.", "In such a compound of W, HSE06's gap may be too wide as well as too narrow, and the levels' depths err with it.", "The remaining notes are on the crystal's structure and ground state.", "In a wide-gap oxide of Ti, V, Nb, Ta, Mo or W, the gap in r²SCAN is typically 0 to 15% below the measured edge of absorption, by our tests."], "values": {"host_band_gap_eV": 5.04, "stable_charges": [1, 0], "transition_levels": [{"charges": "+1/0", "above_valence_band_eV": 3.94, "below_conduction_band_eV": 1.1}]}, "structure": {"cell": {"a": 3.655, "b": 10.042, "c": 9.627}, "sites": [["Zn", "4a", 0, 0, 0], ["W", "4c", 0, 0.2686, 0.25], ["O", "4c", 0, 0.8136, 0.25], ["O", "8f", 0, 0.157, 0.11], ["F", "8f", 0, 0.4296, 0.1095]], "relaxed_in": "r²SCAN", "starting_structure": "a calculated one from the Open Quantum Materials Database"}, "ground_state": {"method": "r²SCAN", "program": "our DFT code", "energy_above_hull_meV_per_atom": 14, "magnetic_order": "none"}, "notes_on_the_results": {"notes": ["VASP then ran HSE06 on three of the defect's structures and on the perfect cell, with the atoms held. Those are the states that were stable in r²SCAN or might become so, and the hybrid hasn't tested any other charge. The valence-band top is the perfect cell's highest level, moved by r²SCAN's step from its k-point to the true top, and the gap of 5.0 eV is HSE06's by our DFT code. These values leave out spin–orbit coupling, which narrows the ground state's gap by 0.03 eV.", "As the Fermi level rises through the gap, the defect's charge goes from +1 to 0. (+1/0) lies 3.94 eV above the valence-band top and 1.10 eV below the conduction-band bottom. No negative state was found to be stable in the gap (though the crossing (0/−1) lies only 0.34 eV inside the conduction band).", "Counting from the valence-band top, the study from r²SCAN's energies, in the same gap, has (+1/0) at 4.08 eV; (0/−1) at 4.97 eV.", "At a charge of +1, it has 1 O at 1.01 Å. At a charge of 0, with one unpaired electron and 75% of the atoms' spin on one W, it has 1 O at 0.99 Å.", "The remaining notes are on the crystal's structure and ground state.", "The crystal's relaxation began in space group P2_1/m with 14 atoms in the primitive cell, and ended within 0.03 Å of the higher symmetry of space group Cmcm."], "on_the_method": {"known_error": "This sort of defect wasn't checked systematically, but donors' levels deeper than 0.1 eV were 0.3 eV from measured ones on average, and anion vacancies' 0.5 eV."}}, "run_times": {"this_property": ["Our DFT code, r²SCAN single point, 2 runs (14 atoms): 8 s (60 k-points) and 16 s (234 k-points) on 4 vCPUs (AMD EPYC).", "Our DFT code, HSE06 single point with band energies (14 atoms, 30 k-points, bands at 7 k-points): 61 s on 16 vCPUs (AMD EPYC).", "Our DFT code, r²SCAN single point with band energies (14 atoms, 108 k-points, bands at 4 k-points): 12 s on 4 vCPUs (AMD EPYC).", "Our DFT code, r²SCAN DFPT Γ-point phonons, permittivity and Born charges with their ground state (14 atoms, 60 k-points, further k-points of its own for the field's response): 36 s on 16 vCPUs (AMD EPYC).", "pydefect, finite-size charge corrections, 13 runs: 2 to 3 s each on 4 vCPUs, summing to 31 s.", "Its runs, timed or not, include those on the perfect crystal, and the semilocal search for the defect's structures."]}}